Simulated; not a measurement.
{"formula": "Ca(AsF3)(AsF6)2", "space_group": "P2_12_12_1", "property": "band gap", "method": {"name": "HSE06, without phonons or spin–orbit coupling, but for the values that name the coupling", "program": "dft"}, "notes": ["HSE06's band edges were sought on its k-mesh, at points where the ground state's bands lie at or near their edges, and where its own levels pointed to a narrower gap. So a place that symmetry doesn't fix is usually taken from those bands, and is only rough.", "Coordinates of k are in the reciprocal axes of the conventional cell."], "caution": "The crystal's structure or ground state is in some doubt; see the notes after the results.", "structure": {"cell": {"a": 9.866, "b": 10.415, "c": 11.074}, "sites": [["Ca", "4a", 0.0014, 0.1338, 0.369], ["As", "4a", 0.0347, 0.2595, 0.0185], ["As", "4a", 0.2462, 0.5587, 0.8482], ["As", "4a", 0.2431, 0.0631, 0.6499], ["F", "4a", 0.0217, 0.708, 0.3377], ["F", "4a", 0.0175, 0.9172, 0.4469], ["F", "4a", 0.1394, 0.144, 0.5445], ["F", "4a", 0.1644, 0.4127, 0.8573], ["F", "4a", 0.1527, 0.6197, 0.9714], ["F", "4a", 0.1272, 0.6162, 0.751], ["F", "4a", 0.1241, 0.947, 0.6731], ["F", "4a", 0.1465, 0.0146, 0.2519], ["F", "4a", 0.1812, 0.1558, 0.7644], ["F", "4a", 0.1296, 0.8193, 0.1268], ["F", "4a", 0.1674, 0.2928, 0.3374], ["F", "4a", 0.1566, 0.5003, 0.2263], ["F", "4a", 0.1312, 0.4911, 0.4475], ["F", "4a", 0.1847, 0.0215, 0.0323], ["F", "4a", 0.1975, 0.2827, 0.0679]], "relaxed_in": "r²SCAN", "starting_structure": "a calculated one from the Materials Project"}, "values": {"band_gap_eV": 7.2, "gap_type": "direct", "valence_top_at": "near k = (0, 0.22, 0)", "conduction_bottom_at": "near k = (0, 0.22, 0)", "least_direct_gap_eV": 7.2, "band_gap_with_spin_orbit_eV": 7.19}, "ground_state": {"method": "r²SCAN", "program": "dft", "energy_above_hull_meV_per_atom": 0, "band_gap_eV": 6.13, "magnetic_order": "none"}, "notes_on_the_results": {"notes": ["The valence bands are as high at Γ, to within 0.01 eV.", "The gap with spin–orbit coupling is HSE06's, less the 0.01 eV that the coupling takes from the gap in r²SCAN on this structure.", "The remaining notes are on the crystal's structure and ground state.", "The crystal's relaxation moved far from the starting structure."], "on_the_method": {"known_error": "In our tests on 19 halides to which it gave over 6 eV, HSE06 was 2 eV narrower than the measured gap on average."}}, "run_times": {"this_property": ["HSE06 single point with band energies (76 atoms, 4 k-points, bands at 6 k-points): 1.7 min on 32 vCPUs (Intel Xeon).", "r²SCAN+SOC single point with band energies (76 atoms, 8 k-points, with a search for the band edges over many further k-points): 20 min on 16 vCPUs (AMD EPYC).", "Together these used 6.2 vCPU-hours.", "Of these, the runs added for a study of the band edges with spin–orbit coupling (methods run: r²SCAN+SOC) used 5.3 vCPU-hours.", "A calculation may also rest on runs that weren't added for it."]}}